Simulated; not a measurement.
{"formula": "SrIrGa", "space_group": "P4/nmm", "property": "electron–phonon coupling and superconductivity", "method": {"name": "An attempt at harmonic phonons and their coupling to the electrons by linear response in PBEsol, with spin–orbit coupling, and then at the isotropic Eliashberg equations, with an assumed μ* of 0.13, the conventional value (arXiv:cond-mat/9604124), which we take at the phonons' root mean square energy", "program": "dft"}, "notes": ["With an eighth of the points on the mesh for the Fermi surface, λ comes out within 1%. The full mesh's density of states is within 3% of the converged one. The phonons' own mesh wasn't refined. At q = (0, 0, 0.5), q = (0.5, 0, 0.5) and q = (0.5, 0.5, 0.5) in the reciprocal axes of the cell that is given, where a distortion would double the primitive cell, the phonons are merely interpolated, so an instability there could be missed.", "The second relaxation has no spin–orbit coupling.", "It's in PBEsol since we don't run r²SCAN's linear response with spin–orbit coupling."], "caution": "Some of these results are doubtful; see the notes after them.", "values": {"electron_phonon_coupling_lambda": null, "superconducting_temperature_K": null}, "structure": {"origin_choice": 2, "cell": {"a": 4.381, "c": 7.452}, "sites": [["Sr", "2c", 0.25, 0.25, 0.3059], ["Ir", "2a", 0.75, 0.25, 0], ["Ga", "2c", 0.25, 0.25, 0.8329]], "relaxed_in": "r²SCAN", "starting_structure": "a calculated one from the Open Quantum Materials Database"}, "ground_state": {"method": "r²SCAN", "program": "dft", "energy_above_hull_meV_per_atom": 0, "magnetic_order": "none"}, "notes_on_the_results": {"notes": ["No value is given. It is a semimetal or a poor metal, with a plasma energy of 1.4 eV in PBEsol, whose few carriers depend too much on the functional and the mesh.", "The run for the linear response has 3.0 times as many states at the Fermi level as the ground state's, so its coupling could be that of another state. Relaxed again, its volume is 3.1% smaller. The run's numbers follow all the same. They may be far off.", "The DFT code relaxed the crystal again in PBEsol, where its volume is 3.1% smaller. Linear response gave its harmonic phonons and their coupling to the electrons, with spin–orbit coupling, on a mesh that stands for a supercell 11 Å wide. The electrons' smearing of 0.4 eV, with which the phonons were calculated, can hide a weak charge-density wave. For the sums over the Fermi surface, the phonons and their coupling were interpolated onto a much denser mesh.", "Coupling: λ = 0.20, with 0.36 states per eV per atom at PBEsol's Fermi level. The phonons that couple have a logarithmic mean of 9.9 meV and a root mean square of 13.0 meV, so λ⟨ω²⟩ = 34 meV². That product goes inversely as the mass of the atoms that move, so it weighs light atoms most, and compares the strength of scattering only between crystals of like masses. The highest phonon is 28.2 meV.", "Phonons under 9.4 meV give half of λ. By wavevector, the 20% of the zone that couples most strongly gives half. The three lowest of the 18 branches give 51%. By the atoms that move, Sr gives 0.05, Ir gives 0.09 and Ga gives 0.06.", "Transition: the isotropic Eliashberg equations give none down to 0.1 K with an assumed repulsion of μ* = 0.13, or even 0.10.", "The coupling makes the electrons 1 + λ = 1.20 times as heavy, and with that their heat capacity over the temperature is γ = 3.10 mJ/(mol K²) per formula unit. The bands alone give a plasma energy of E = 1.4 eV and a Fermi speed of v = 0.21 × 10⁶ m/s, in the mean over directions. With no isotropic transition, no gap, penetration depth or coherence length is given.", "The remaining notes are on the crystal's structure and ground state.", "The ground state's bands, in r²SCAN, touch or overlap only slightly, and that functional can close a real gap.", "Spin–orbit coupling takes the ground state's density of states at the Fermi level from 0.12 to 0.26 per eV per atom."], "on_the_method": {"known_error": "In our tests on 11 heavy superconductors it gave 0.4 to 3.4 times the measured transition temperatures, and typically 0.8 times. Those runs had passed the checks that this one failed."}}, "run_times": {"this_property": ["PBEsol single point, 2 runs (6 atoms): 3 s (64 k-points) and 5 s (640 k-points) on 4 vCPUs (AMD EPYC).", "PBEsol relaxation (6 atoms, 294 k-points, 5 steps): 8 s on 4 vCPUs (AMD EPYC).", "PBEsol+SOC DFPT electron–phonon coupling with its ground state, Boltzmann resistivity and Eliashberg equations (6 atoms, 216 k-points, 8-point q-mesh, 4,096-point fine k- and q-mesh): 51 min on 60 vCPUs (Intel Xeon).", "Together these used 51 vCPU-hours."]}}